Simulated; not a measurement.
{"formula": "Na2AuSb", "space_group": "Cmcm", "property": "Mössbauer parameters", "of": {"nucleus": "197Au"}, "method": {"name": "r²SCAN+rVV10", "program": "dft", "known_error": "Those of linear gold(I) were 11 to 38% too small, and those of square-planar gold(III) up to 1.9 mm/s off, most of all where the measured one is near zero."}, "notes": ["Spin–orbit coupling is left out, which can move the gradients at and beside Au and Sb. In our tests it moved some heavy elements' by next to nothing, and Bi's in Bi₂Se₃ by over half.", "The line was fitted to shifts from −1.47 to +2.45 mm/s, so one outside that range may be further off.", "The remaining notes are on the crystal's structure and ground state.", "Without spin–orbit coupling, a narrow gap in r²SCAN+rVV10 of a compound of Sb, Te, Hg or Tl can be too wide as well as too narrow.", "With spin–orbit coupling a gap in r²SCAN+rVV10 is usually too narrow, so it needn't be nearer the real one than the gap without."], "structure": {"cell": {"a": 9.181, "b": 7.519, "c": 5.82}, "sites": [["Na", "8g", 0.1784, 0.3365, 0.25], ["Au", "4a", 0, 0, 0], ["Sb", "4c", 0, 0.7019, 0.25]], "relaxed_in": "r²SCAN+rVV10", "starting_structure": "a measured one from the Crystallography Open Database"}, "values": {"sites": {"Au": {"isomer_shift_mm_per_s": null, "quadrupole_splitting_mm_per_s": -4.52, "Vzz_1e21_V_per_m2": -40.5, "asymmetry": 0.57, "Vzz_axis": "towards a neighbouring Sb"}}}, "ground_state": {"method": "r²SCAN+rVV10", "program": "dft", "energy_above_hull_meV_per_atom": 0, "magnetic_order": "none"}, "notes_on_the_results": {"notes": ["The parameters are for atoms at rest. Velocities are for the γ ray of 77.3 keV. The splitting has the sign of eQVzz, for the ground level's tabulated quadrupole moment Q of +547 mb (Stone, IAEA, INDC(NDS)-0833, 2021).", "At Au the isomer shift comes out as +2.64 mm/s.", "By Löwdin's projections in the DFT code, Au's d orbitals hold 9.78 electrons, and dxy + dx²−y² − (dxz + dyz)/2 − dz² is +0.13, with z along the axis of Vzz. These counts move charge from anions to cations, so they compare only between sites with like neighbours, and to about 0.03 electron. A positive imbalance makes Vzz more positive, but uneven p orbitals, which aren't counted, often outweigh it.", "The isomer shift is against a source in Pt, from the density at the nucleus by a straight line that is fitted to the measured shifts of 12 sites. It misses those by nearly a fifth of their range, so the shift isn't given as a value."]}, "run_times": {"this_property": ["r²SCAN+rVV10 single point with electric field gradients (8 atoms, 192 k-points): 14 s on 4 vCPUs (Intel Xeon).", "r²SCAN+rVV10 single point (8 atoms, 192 k-points): 13 s on 4 vCPUs (AMD EPYC).", "Together these used 1.8 vCPU-minutes."]}}